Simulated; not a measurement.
{"formula": "YRhCu", "space_group": "P-6m2", "property": "electric field gradients and quadrupole couplings", "method": {"name": "r²SCAN", "program": "dft", "known_error": "In our tests on 74 crystals, 83 quadrupole couplings of various elements lay typically 10% from the measured ones, and within 25% four times in five, though small ones can be far off."}, "notes": ["The gradients are for atoms at rest. Vzz is the tensor's principal value of largest size. A coupling is the size of eQVzz/h, for the isotope's tabulated quadrupole moment Q (Stone, IAEA, INDC(NDS)-0833, 2021)."], "caution": "Some of these results are doubtful; see the notes after them.", "structure": {"cell": {"a": 4.223, "c": 3.614}, "sites": [["Y", "1a", 0, 0, 0], ["Rh", "1d", "1/3", "2/3", 0.5], ["Cu", "1f", "2/3", "1/3", 0.5]], "relaxed_in": "r²SCAN", "starting_structure": "a calculated one from the Alexandria database"}, "values": {"sites": {"Y": {"Vzz_1e21_V_per_m2": -3.76, "asymmetry": 0.0}, "Rh": {"Vzz_1e21_V_per_m2": 1.89, "asymmetry": 0.0}, "Cu": {"Vzz_1e21_V_per_m2": 4.61, "asymmetry": 0.0, "Vzz_axis": "along c", "isotope": "63Cu", "quadrupole_coupling_size_MHz": 24.5, "highest_NQR_line_MHz": 12.3}}}, "ground_state": {"method": "r²SCAN", "program": "dft", "energy_above_hull_meV_per_atom": 113, "magnetic_order": "none"}, "notes_on_the_results": {"notes": ["By Löwdin's projections, Cu's d orbitals hold 9.71 electrons, and dxy + dx²−y² − (dxz + dyz)/2 − dz² is −0.06, with z along the axis of Vzz. These counts move charge from anions to cations, so they compare only between sites with like neighbours, and to about 0.03 electron. A positive imbalance makes Vzz more positive, but uneven p orbitals, which aren't counted, often outweigh it.", "At Y and Rh, a coarser mesh of k-points may change the gradient by up to a quarter, or by 0.04 × 10²¹ V/m² where it is small."]}, "run_times": {"this_property": ["r²SCAN single point with electric field gradients (3 atoms, 22,599 k-points): 26 s on 16 vCPUs (Intel Xeon).", "r²SCAN single point with electric field gradients (3 atoms, 8,303 k-points): 46 s on 4 vCPUs (Intel Xeon).", "r²SCAN single point (3 atoms, 4,864 k-points): 44 s on 4 vCPUs (Intel Xeon).", "Together these used 13 vCPU-minutes."]}}